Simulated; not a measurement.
{"formula": "MnP2", "space_group": "Pnnm", "property": "plasma frequency and Fermi velocity", "method": {"name": "r²SCAN", "program": "The DFT code and BoltzTraP2 26.3.1", "known_error": "In our tests on 28 metals, its plasma frequencies missed the measured ones by 13% in the median and were mostly too high, most of all in the magnets Fe and FeSn, at 1.7 and 2.6 times the measured."}, "notes": ["BoltzTraP2 interpolated the bands from 936 irreducible k-points. The sums over the Fermi surface are at 300 K, without spin–orbit coupling. The plasma frequency is Drude's, unscreened. All electrons are taken to have one mean free path λ, which isn't calculated. Correlations that make electrons heavier are left out.", "These are the figures of the magnetic order that is given, and can change much with that order.", "The remaining notes are on the crystal's structure and ground state.", "r²SCAN can give a metal moments that are too large, or that the real one lacks, and can choose the wrong order."], "caution": "The crystal's structure or ground state is in some doubt; see the notes after the results.", "values": {"plasma_frequency_eV": 1.39, "rms_fermi_velocity_1e5_m_per_s": 1.74, "resistivity_times_mean_free_path_1e-16_ohm_m2": 51.9, "lowest_plasma_frequency_eV": 1.11, "highest_plasma_frequency_eV": 1.62, "resistivity_times_mean_free_path_along_best_axis_1e-16_ohm_m2": 45.9, "resistivity_times_mean_free_path_along_worst_axis_1e-16_ohm_m2": 63.0}, "structure": {"cell": {"a": 5.079, "b": 5.846, "c": 2.743}, "sites": [["Mn", "2a", 0, 0, 0], ["P", "4g", 0.167, 0.3747, 0]], "relaxed_in": "r²SCAN", "starting_structure": "a calculated one from the Materials Project"}, "ground_state": {"method": "r²SCAN", "program": "dft", "energy_above_hull_meV_per_atom": 46, "magnetic_order": "antiferromagnetic"}, "notes_on_the_results": {"notes": ["The plasma frequency is 1.62 eV along c, 1.40 along a and 1.11 along b, with a root mean square of 1.39. On their own k-mesh, these sums have 0.33 states per eV and atom at the Fermi level.", "The resistivity times λ is 45.9 × 10⁻¹⁶ Ω m² along c, 49.6 along a and 63.0 along b, with a harmonic mean of 51.9.", "The remaining notes are on the crystal's structure and ground state.", "Learned potentials relaxed some other structures of this formula and put them higher, and DFT didn't calculate them, so one may still be lower.", "In its magnetic order, a distortion strains the crystal by up to 0.4% and shifts atoms by up to 0.01 Å, which is averaged out in the structure that is given."]}, "run_times": {"this_property": ["r²SCAN single point with band energies, 6 runs (12 atoms, 576 k-points, spin-polarised): from 20 s (bands at 360 k-points) to 39 s (bands at 320 k-points) on 16 vCPUs (AMD EPYC), summing to 2.6 min.", "BoltzTraP2, band interpolation and Boltzmann transport, 3 runs (12 atoms, 8 bands): from 4 s (144 irreducible k-points) to 6 s (936 irreducible k-points) on 4 vCPUs (AMD EPYC), summing to 15 s.", "Together these used 43 vCPU-minutes."]}}